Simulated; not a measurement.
{"formula": "NiSn(BO3)2", "space_group": "R-3", "property": "Mössbauer parameters", "of": {"nucleus": "119Sn"}, "method": {"name": "r²SCAN", "program": "dft", "known_error": "In our tests its isomer shifts missed 27 measured ones by 0.12 mm/s on average, and its splittings were typically a quarter off, and too large for tin(II)."}, "notes": ["Those differ slightly, which adds to the error of any difference between the runs, and can by itself fail a check.", "The parameters are for atoms at rest. Velocities are for the γ ray of 23.87 keV. They are calculated without the U, on the structure and in the magnetic order that r²SCAN+U gave. The splitting has the sign of eQVzz, for the excited level's tabulated quadrupole moment Q of −132 mb (Stone, IAEA, INDC(NDS)-0833, 2021).", "The hyperfine field rests on the calculated magnetic order, leaves out its orbital and dipolar parts, and isn't given as a value. At Sb in Pd₂MnSb it was 15% too large (Phys. Rev. C 13, OSTI 7362589).", "The isomer shift is against CaSnO₃ or SnO₂, from the density at the nucleus by a straight line that is fitted to the measured shifts of 27 sites. How well it ranks similar crystals hasn't been tested.", "Spin–orbit coupling is left out, which can move the gradients at and beside Sn. In our tests it moved some heavy elements' by next to nothing, and Bi's in Bi₂Se₃ by over half.", "The gradients are those of the magnetic state, whose order, uneven filling of the orbitals or slight distortion can give a site a gradient or an asymmetry that the structure's symmetry forbids.", "The remaining notes are on the crystal's structure and ground state.", "In our tests on oxides of divalent Mn or Ni, the gap in r²SCAN with a U was mostly too narrow, by up to 1.8 eV.", "r²SCAN+U can choose the wrong magnetic order, or give one to a crystal that really has none."], "caution": "The crystal's structure or ground state is in some doubt; see the notes after the results.", "values": {"sites": {"Sn": {"isomer_shift_mm_per_s": 0.04, "quadrupole_splitting_mm_per_s": 0.22, "Vzz_1e21_V_per_m2": -2.69, "asymmetry": 0, "Vzz_axis": "along c", "contact_hyperfine_field_T": null}}}, "structure": {"cell": {"a": 4.707, "c": 14.809}, "sites": [["Ni", "3a", 0, 0, 0], ["Sn", "3b", 0, 0, 0.5], ["B", "6c", 0, 0, 0.2495], ["O", "18f", -0.0016, 0.2915, 0.7509]], "relaxed_in": "r²SCAN+U (U = 2.4 eV on Ni)", "starting_structure": "a calculated one from the Open Quantum Materials Database"}, "ground_state": {"method": "r²SCAN+U", "program": "dft", "energy_above_hull_meV_per_atom": 0, "magnetic_order": "ferromagnetic", "kind_of_order_is_decided_in_this_method": false}, "notes_on_the_results": {"notes": ["At Sn the calculation gives a contact hyperfine field of +9.2 T, counted as positive along the crystal's net spin moment.", "By Löwdin's projections, Sn's valence shell holds 0.80 s and 1.38 p electrons, of which the p orbital along the axis of Vzz holds 0.48 electrons, and the two across it 0.45 each on average. These counts move charge from anions to cations, so they compare only between sites with like neighbours, and to about 0.03 electron. In our tests an imbalance of under 0.2 electron followed the gradient poorly. In a few test crystals an s electron was worth about +3.6 mm/s of shift, and a p electron −0.4.", "The remaining notes are on the crystal's structure and ground state.", "The magnetic order is undecided, since the lowest states are too close to rank with confidence.", "The gap depends on the order: in r²SCAN+U and on the same k-points, another state, with opposed spins and no net moment, has a gap that is 0.15 eV wider."]}, "run_times": {"this_property": ["r²SCAN single point, 2 runs (10 atoms, spin-polarised): 8 s (100 k-points) and 15 s (448 k-points) on 4 vCPUs (AMD EPYC).", "r²SCAN single point with electric field gradients (10 atoms, 448 k-points, spin-polarised): 28 s on 4 vCPUs (AMD EPYC).", "r²SCAN single point (10 atoms, 448 k-points, spin-polarised): 37 s on 4 vCPUs (AMD EPYC).", "Together these used 5.9 vCPU-minutes."]}}